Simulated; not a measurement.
{"formula": "ScIr3B", "space_group": "Pm-3m", "property": "Bader charges", "method": {"name": "r²SCAN, with Bader's analysis of the density", "program": "our DFT code", "known_error": "In our tests on over 100 crystals, our DFT code's and VASP's mean charges of an element differed by 0.01 e in the median, and by about 0.3 e at most, in perchlorates, where our DFT code's match a calculation with all the electrons."}, "notes": ["A Bader charge is not an oxidation state: in a salt it's usually smaller, and in an alloy it also counts how the atoms share the space.", "Our own script averages the atoms' charges, and gives any maximum of the density on a bond between two like atoms of a non-metal or metalloid to those atoms.", "Electrons between the atoms, as in an electride, count as an atom's unless the density has a maximum there.", "The values leave out spin–orbit coupling."], "values": {"mean_charges_e": {"Sc": 1.74, "Ir": -0.6, "B": 0.07}, "mean_basin_volumes_Å3": {"Sc": 9.7, "Ir": 18.3, "B": 5.3}}, "structure": {"cell": {"a": 4.117}, "sites": [["Sc", "1a", 0, 0, 0], ["Ir", "3c", 0, 0.5, 0.5], ["B", "1b", 0.5, 0.5, 0.5]], "relaxed_in": "r²SCAN", "starting_structure": "a calculated one from the Materials Project"}, "ground_state": {"method": "r²SCAN", "program": "our DFT code", "energy_above_hull_meV_per_atom": 92, "magnetic_order": "none"}, "run_times": {"this_property": ["Our DFT code, r²SCAN single point with Bader charges (5 atoms, 1,372 k-points): 11 s on 4 vCPUs (AMD EPYC)."]}}